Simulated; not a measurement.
{"series": "CH3CH(CH3)NCCHN* → CH3C(CH3)NCCHN* + H*, on the clean faces of conductors", "what_changes": "the face", "about": "These values are gathered from the members' own records, and the series may have further members that aren't given here. A pair of members is compared in the methods that have both. The methods disagree on it if two put it in opposite orders, each by more than any stated margin, and it's otherwise too close to tell if one is within that margin. Signs are counted likewise. A percentage is null where the mean size is within the margin. Agreement between methods doesn't show that they're right.", "quantities": [{"quantity": "the reaction's energy, in eV", "methods_and_checks": ["Plane-wave PAW DFT. rev-vdW-DF2 made the structures and vibrations, from starts that learned potentials proposed, and r²SCAN+rVV10, optB88-vdW and RPBE are single points on those structures. optB88-vdW is close kin to rev-vdW-DF2, so their agreement shows little, and RPBE has no dispersion, so it binds large fragments too weakly. A star marks what is adsorbed. Each fragment is alone in its cell on a clean face, where a film that grows is crowded and rough. Energies are electronic, with no zero-point energy unless they say so. Against 9 binding energies of H, O and small molecules on Ru, Rh and Ir, derived from measurements, the mean absolute error was 0.33 eV (29% of the mean size) in rev-vdW-DF2, 0.49 (43%) in r²SCAN+rVV10, 0.33 (29%) in optB88-vdW and 0.29 (25%) in RPBE. In rev-vdW-DF2, all of them were too strong. RPBE's error is mostly that of NH₃ and two alkanes, which it binds too weakly or not at all. In rev-vdW-DF2, 7 differences between them of over 0.2 eV (0.61 on average) were 25% off, and 100% had the right sign. So rev-vdW-DF2 missed our pass mark (0.2 eV and 25%, with differences under 50% off and 85% right in sign). Trends between faces are barely tested. No measured case had a halogen, a precursor or a large ligand, or was on Mo or a compound."], "members": [{"member": "CoAl(110)", "note": "CH3CH(CH3)NCCHN* has a moment, but r²SCAN+rVV10 would make the whole slab a magnet. So that method ran without spin, and its energy includes rev-vdW-DF2's change with spin, of -0.01 eV. CH3C(CH3)NCCHN* has a moment, but r²SCAN+rVV10 would make the whole slab a magnet. So that method ran without spin, and its energy includes rev-vdW-DF2's change with spin, of -0.00 eV.", "rev-vdW-DF2": -0.55, "r²SCAN+rVV10": -0.52, "optB88-vdW": -0.48, "RPBE": -0.5}, {"member": "CoSi(100)", "rev-vdW-DF2": 0.51, "r²SCAN+rVV10": 0.49, "optB88-vdW": 0.61, "RPBE": 0.68}], "agreement": {"margin": 0.05, "all methods but RPBE": {"on_each_member's_sign": {"agree": 2, "disagree": 0}, "on_each_pair's_order": {"agree": 1, "disagree": 0}}, "all methods": {"on_each_member's_sign": {"agree": 2, "disagree": 0}, "on_each_pair's_order": {"agree": 1, "disagree": 0}}, "r²SCAN+rVV10 against rev-vdW-DF2": {"on_each_member's_sign": {"agree": 2, "disagree": 0}, "on_each_pair's_order": {"agree": 1, "disagree": 0}, "mean_difference": 0.005, "mean_absolute_difference_as_percent_of_the_mean_size": 4.7, "mean_absolute_difference_in_changes_between_members_as_percent_of_their_mean_size": 4.7}, "optB88-vdW against rev-vdW-DF2": {"on_each_member's_sign": {"agree": 2, "disagree": 0}, "on_each_pair's_order": {"agree": 1, "disagree": 0}, "mean_difference": 0.085, "mean_absolute_difference_as_percent_of_the_mean_size": 16.0, "mean_absolute_difference_in_changes_between_members_as_percent_of_their_mean_size": 2.8}, "RPBE against rev-vdW-DF2": {"on_each_member's_sign": {"agree": 2, "disagree": 0}, "on_each_pair's_order": {"agree": 1, "disagree": 0}, "mean_difference": 0.11, "mean_absolute_difference_as_percent_of_the_mean_size": 20.8, "mean_absolute_difference_in_changes_between_members_as_percent_of_their_mean_size": 11.3}}}, {"quantity": "the barrier, as the rise from the reactants to the highest of them, the top and the products, in eV", "methods_and_checks": ["Plane-wave PAW DFT. rev-vdW-DF2 made the structures and vibrations, from starts that learned potentials proposed, and r²SCAN+rVV10, optB88-vdW and RPBE are single points on those structures. optB88-vdW is close kin to rev-vdW-DF2, so their agreement shows little, and RPBE has no dispersion, so it binds large fragments too weakly. A star marks what is adsorbed. Each fragment is alone in its cell on a clean face, where a film that grows is crowded and rough. Energies are electronic, with no zero-point energy unless they say so. Against 15 barriers of small molecules on Ru, Rh, Ir and NiAl, derived from measurements (three are those of functionals that match molecular beams, one of them RPBE), the mean absolute error was 0.41 eV (46% of the mean size) in rev-vdW-DF2, 0.50 (55%) in r²SCAN+rVV10, 0.35 (39%) in optB88-vdW and 0.16 (18%) in RPBE. On average rev-vdW-DF2 put the 7 from the gas 0.56 eV (77%) too low, the 5 splittings on the surface 0.29 eV (31%) too low and the 3 recombinations 0.28 eV (22%) too high. In rev-vdW-DF2, 29 differences between them of over 0.2 eV (0.87 on average) were 58% off, and 86% had the right sign. So rev-vdW-DF2 missed our pass mark (0.2 eV and 25%, with differences under 50% off and 85% right in sign). RPBE met it. Trends between faces are barely tested. No measured case had a halogen, a precursor or a large ligand, or was on Mo or a silicide."], "members": [{"member": "CoAl(110)", "note": "CH3CH(CH3)NCCHN* has a moment, but r²SCAN+rVV10 would make the whole slab a magnet. So that method ran without spin, and its energy includes rev-vdW-DF2's change with spin, of -0.01 eV. CH3C(CH3)NCCHN* has a moment, but r²SCAN+rVV10 would make the whole slab a magnet. So that method ran without spin, and its energy includes rev-vdW-DF2's change with spin, of -0.00 eV.", "rev-vdW-DF2": 0.79, "r²SCAN+rVV10": 0.88, "optB88-vdW": 0.81, "RPBE": 1.0}, {"member": "CoSi(100)", "rev-vdW-DF2": 1.0, "r²SCAN+rVV10": 0.98, "optB88-vdW": 1.13, "RPBE": 1.2}], "agreement": {"margin": 0.05, "all methods but RPBE": {"on_each_member's_sign": {"agree": 2, "disagree": 0}, "on_each_pair's_order": {"agree": 1, "disagree": 0}}, "all methods": {"on_each_member's_sign": {"agree": 2, "disagree": 0}, "on_each_pair's_order": {"agree": 1, "disagree": 0}}, "r²SCAN+rVV10 against rev-vdW-DF2": {"on_each_member's_sign": {"agree": 2, "disagree": 0}, "on_each_pair's_order": {"agree": 1, "disagree": 0}, "mean_difference": 0.035, "mean_absolute_difference_as_percent_of_the_mean_size": 6.1, "mean_absolute_difference_in_changes_between_members_as_percent_of_their_mean_size": 52.4}, "optB88-vdW against rev-vdW-DF2": {"on_each_member's_sign": {"agree": 2, "disagree": 0}, "on_each_pair's_order": {"agree": 1, "disagree": 0}, "mean_difference": 0.075, "mean_absolute_difference_as_percent_of_the_mean_size": 8.4, "mean_absolute_difference_in_changes_between_members_as_percent_of_their_mean_size": 52.4}, "RPBE against rev-vdW-DF2": {"on_each_member's_sign": {"agree": 2, "disagree": 0}, "on_each_pair's_order": {"agree": 1, "disagree": 0}, "mean_difference": 0.205, "mean_absolute_difference_as_percent_of_the_mean_size": 22.9, "mean_absolute_difference_in_changes_between_members_as_percent_of_their_mean_size": 4.8}}}]}